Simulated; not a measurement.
{"formula": "Ru2AlSi", "space_group": "P4/mmm", "property": "Mössbauer parameters", "of": {"nucleus": "99Ru"}, "method": {"name": "r²SCAN", "program": "dft", "known_error": "In our tests its isomer shifts missed 11 measured ones by 0.06 mm/s on average, of a range of 1.9."}, "notes": ["The parameters are for atoms at rest. Velocities are for the γ ray of 89.4 keV. The coupling is eQVzz, for the excited level's tabulated quadrupole moment Q of +231 mb (Stone, IAEA, INDC(NDS)-0833, 2021).", "The isomer shift is against Ru metal, from the density at the nucleus by a straight line that is fitted to the measured shifts of 11 sites. Four of those are complex ions, which we calculated in salts of our own choice. We haven't compared this nucleus's calculated couplings with measured ones."], "values": {"sites": {"Ru": {"isomer_shift_mm_per_s": -0.42, "quadrupole_coupling_mm_per_s": -0.02, "Vzz_1e21_V_per_m2": -0.29, "asymmetry": 0, "Vzz_axis": "along c (towards a neighbouring Ru)"}}}, "structure": {"cell": {"a": 2.934, "c": 5.906}, "sites": [["Ru", "2g", 0, 0, 0.2628], ["Al", "1c", 0.5, 0.5, 0], ["Si", "1d", 0.5, 0.5, 0.5]], "relaxed_in": "r²SCAN", "starting_structure": "a calculated one from the Open Quantum Materials Database"}, "ground_state": {"method": "r²SCAN", "program": "dft", "energy_above_hull_meV_per_atom": 0, "magnetic_order": "none"}, "notes_on_the_results": {"notes": ["By Löwdin's projections, Ru's d orbitals hold 7.63 electrons, and dxy + dx²−y² − (dxz + dyz)/2 − dz² is −0.02, with z along the axis of Vzz. These counts move charge from anions to cations, so they compare only between sites with like neighbours, and to about 0.03 electron. A positive imbalance makes Vzz more positive, but uneven p orbitals, which aren't counted, often outweigh it."]}, "run_times": {"this_property": ["r²SCAN single point with electric field gradients (4 atoms, 18,772 k-points): 12 s on 16 vCPUs (AMD EPYC).", "r²SCAN single point with electric field gradients (4 atoms, 7,938 k-points): 18 s on 4 vCPUs (AMD EPYC).", "r²SCAN single point (4 atoms, 4,096 k-points): 15 s on 4 vCPUs (AMD EPYC).", "Together these used 5.4 vCPU-minutes."]}}